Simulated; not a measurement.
{"formula": "LaCoSi3", "space_group": "Cmmm", "property": "magnetic ground state among collinear orders", "method": {"name": "r²SCAN", "program": "dft", "known_error": "On metals of V to Ni other than oxides and halides in our tests, it told rightly whether a magnet has a net moment or is an antiferromagnet in 82 of 96, made strong magnets' net moments 14% too large on average, and gave moments to 13 of 22 that have no magnetic order. Its competing phases and elements may have used any of our builds. Put on one zero, their energies agreed within 0.13 meV per atom in nine of ten, but about one magnetic run in fifty ended in another state."}, "notes": ["The moments are spins alone, and a site's is that within a sphere whose radius is about 0.4 of its atom's shortest bond.", "r²SCAN puts the magnetic metals Cr, Fe and Co too low in energy beside many of their compounds, so one that has been made can seem unstable, most of all where that element is among its competing phases.", "Plain r²SCAN's moments in the antiferromagnetic metals that we tested were about right where the measured ones are large, but 1 to 2 μB too high where those are about 2 μB or less. Plain r²SCAN also gives moments, small or large, to many metals that have no magnetic order."], "caution": "Some of these results are doubtful; see the notes after them.", "values": {"magnetic_order": "antiferromagnetic", "kind_of_order_is_decided_in_this_method": false, "net_moment_μB_per_formula_unit": 0.0, "site_moments_μB": {"Co": [0.45, -0.45]}, "list_of_orders": [{"order": "the ground state's order (spins opposed in all of the Co–Co pairs at 4.05 Å, none at 4.14 Å and half at 6.49 Å)", "energy_meV_per_magnetic_atom": -2.1}, {"order": "spins opposed in none of the Co–Co pairs at 4.05 Å, none at 4.14 Å and all at 6.49 Å (0.3 μB on Co)", "energy_meV_per_magnetic_atom": -1.0}, {"order": "parallel spins", "energy_meV_per_magnetic_atom": 0}, {"order": "spins opposed in none of the Co–Co pairs at 4.05 Å, all at 4.14 Å and all at 6.49 Å (0.3 μB on Co)", "energy_meV_per_magnetic_atom": 2.5}]}, "structure": {"cell": {"a": 4.057, "b": 21.3, "c": 4.145}, "sites": [["La", "4i", 0, 0.1677, 0], ["Co", "4j", 0, 0.3949, 0.5], ["Si", "4i", 0, 0.4447, 0], ["Si", "4j", 0, 0.0555, 0.5], ["Si", "4j", 0, 0.2847, 0.5]], "relaxed_in": "r²SCAN", "starting_structure": "a guess, made by putting other elements into a structure that a learned potential had relaxed, and scaling its cell"}, "ground_state": {"method": "r²SCAN", "program": "dft", "energy_above_hull_meV_per_atom": 102}, "notes_on_the_results": {"notes": ["By their coarse meshes of k-points, the list's energies can be several meV off.", "The crystal lies 102 meV per atom above another structure of this formula, one from the Materials Project in space group I4mm.", "The magnetic order is undecided, since the lowest states are too close to rank with confidence. One of them has a net moment of 0.4 μB per formula unit, and the values are for another. Spins are opposed in all of the Co–Co pairs at 4.06 Å and in none at 4.15 Å. DFT often gives a metal weak moments that the real one lacks, so this one's may not be real.", "This is the lowest state found from 13 collinear starts. The list's distances and energies, per Co, are from rougher runs with fewer k-points, on the structure relaxed from parallel spins. With the two compared states relaxed and with the full k-points, this state lies 1.8 meV per Co below parallel spins. The list leaves out further states, from +3.2 up."]}}